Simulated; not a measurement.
{"subject": "Diffusion of Ni along the Σ17 (530)[001] symmetric tilt boundary of Mo (bcc)", "series": ["Solutes and the host's own atoms diffusing along the Σ17 (530)[001] symmetric tilt boundary of Mo (bcc), in which the moving element changes", "Diffusion of Ni along grain boundaries of Mo (bcc), in which the boundary changes", "Diffusion of Ni along the Σ17 (530)[001] symmetric tilt boundary of metals, in which the host changes"], "method": "Plane-wave PAW r²SCAN, at a cutoff of 480 eV, with no spin–orbit coupling, zero-point energy, tunnelling or entropy. The periodic cell has 144 sites and one defect, 9.5 Å from its images. Its size is fixed, as are the atoms at its second boundary, 13.2 Å away. The perfect crystal's cell has 128 sites, and meshes that are about as dense. A learned potential proposed the defect's forms and the hops between them, some of several atoms at once, within about 4.5 Å of the boundary. An optimiser of ours then relaxed on r²SCAN's forces the forms that might be lowest, and the forms and saddles of the lowest routes, aiming at 0.03 eV/Å, on 4 k-points and with a Gaussian smearing of 0.25 eV. It passed by those of the host's hops that the potential, corrected by the case's DFT results, put about 0.3 eV or more under their route's top. Hops in which atoms pass from site to site in a ring round the cell were left out. Each relaxed hop was traced from end to end, in steps that move no atom by more than about 1 Å, so a short one may have no points but its ends and its top. No frequencies were calculated. Each energy is a single point on 25 k-points, with a search for lower electronic states, extrapolated from a smearing of 0.15 eV. There the program solves a few k-points and interpolates to the rest, and the search's trials take a coarser mesh. The other methods are such single points on r²SCAN's deciding structures, on 25 k-points, scaled to their own volume of Mo: PBEsol (360 eV, lengths × 0.9932) and RPBE (360 eV, lengths × 1.008). Lengths, charges and moments are r²SCAN's. A route is a chain of hops that carries Ni on without end, at least partly along the named direction, and its migration barrier is its highest point over that defect's lowest form. A guest and its vacancy or extra atom travel together, within about half the cell's width, so routes on which they part are left out. Each activation energy counts from the lowest state in its own cell, so where the boundary binds the mover it can have a higher one than the crystal and still carry more. An activation energy adds the cost of forming that defect from the lowest state of Ni in the same cell, with the host's atoms taken from or given to the perfect crystal.", "known_errors": "In random cases without a gap, a second search, twice as hard and on another potential, changed the easiest direction's value by 0.03 eV on average (2% of the mean value), and by over 0.1 eV in 4 of 32, and the other direction's by 0.02 eV on average (1% of the mean value), and by over 0.1 eV in 3 of 32. In tests, mostly of metals' grain boundaries, a new search in a cell of about twice the area changed the easiest direction's value by 0.15 eV on average (8% of the mean value), and by over 0.1 eV in 7 of 12, and the other direction's by 0.13 eV on average (6% of the mean value), and by over 0.1 eV in 3 of 11. One ordered boundary or interface at 0 K isn't a real one, which is more disordered and has many routes.", "lab_check": "This sort missed its lab check, of activation energies in metals. Differences between guests in one metal were off by 0.41 eV, or 148% of their measured size. Differences between metals' self-diffusion were off by 0.50 eV, or 54% of their measured size. Most guests' measurements are of the triple product, which includes segregation, and were compared with the route's top over the guest in the perfect crystal. The median of three of our higher-energy boundaries stood for a polycrystal. Each was taken in its easiest direction, though a real polycrystal needs the harder ones too.", "clean_boundary": {"method": "r²SCAN", "crystal": "bcc", "sigma": 17, "disorientation_deg": 28.07, "energy_J_m2": 2.053, "excess_volume_A": 0.22, "work_of_separation_J_m2": 4.55, "roomiest_hole_radius_A": 2.0, "roomiest_hole_radius_in_the_bulk_A": 1.76, "repeat_in_coincidence_cells": 1, "found_by": "A search of 2,924 trials on interatomic potentials, ranked by the learned PET-MAD, varied the grains' slide, the boundary's number of atoms and its repeat, at the crystal's composition. r²SCAN relaxed the lowest candidates, and this is the lowest of those that ended soundly, or the simplest that ties with it."}, "doubts": ["Some of these results are doubtful; see the notes after them."], "in_the_perfect_crystal": [{"defect": "Ni on a site", "searched": {"PET-MAD": {"starts": 5, "forms": 1}, "r²SCAN": {"forms": 1}}, "forms": [{"form": "A", "Ni": {"neighbours_A": {"Mo": [2.73, 2.73, 2.73, 2.74, 2.74, 2.74, 2.74, 2.74, 3.09, 3.09, 3.1, 3.1, 3.1, 3.1]}, "next_atom_beyond_those_A": 4.44, "Voronoi_volume_A3": 15.5, "from_the_nearest_Mo_site_A": 0.01, "Bader_charge_e": -0.45, "moment_muB": -0.0}, "over_the_lowest_form_eV": {"r²SCAN": 0.0}}], "lowest_form_over_the_lowest_state_of_Ni_here_eV": {"r²SCAN": 0.0, "PBEsol": 0.0, "RPBE": 0.0}}, {"defect": "Ni in place of Mo, with one Mo vacancy", "searched": {"PET-MAD": {"starts": 25, "forms": 6, "paths": 13}, "r²SCAN": {"forms": 5, "paths": 2}}, "forms": [{"form": "A", "Ni": {"neighbours_A": {"Mo": [2.71, 2.71, 2.72, 2.72, 2.73, 2.73, 2.73, 3.08, 3.08, 3.08, 3.1, 3.1, 3.1]}, "next_atom_beyond_those_A": 4.43, "Voronoi_volume_A3": 16.8, "from_the_nearest_Mo_site_A": 0.01, "Bader_charge_e": -0.47, "moment_muB": -0.0}, "emptiest_Mo_site_before_it_was_emptied": {"neighbours_A": {"Mo": [2.73, 2.73, 2.73, 2.73, 2.73, 2.73, 2.73, 2.73, 3.15, 3.15, 3.15, 3.15, 3.15, 3.15]}, "next_atom_beyond_those_A": 4.46, "Voronoi_volume_A3": 15.6}, "nearest_atom_to_that_site_now_A": 2.66, "Ni_to_that_A": 2.73, "over_the_lowest_form_eV": {"r²SCAN": 0.0}}, {"form": "B", "Ni": {"neighbours_A": {"Mo": [2.7, 2.71, 2.71, 2.71, 2.74, 2.74, 2.74, 2.74, 3.08, 3.09, 3.09, 3.09, 3.12]}, "next_atom_beyond_those_A": 4.41, "Voronoi_volume_A3": 15.7, "from_the_nearest_Mo_site_A": 0.01, "Bader_charge_e": -0.54, "moment_muB": -0.0}, "emptiest_Mo_site_before_it_was_emptied": {"neighbours_A": {"Mo": [2.73, 2.73, 2.73, 2.73, 2.73, 2.73, 2.73, 2.73, 3.15, 3.15, 3.15, 3.15, 3.15, 3.15]}, "next_atom_beyond_those_A": 4.46, "Voronoi_volume_A3": 15.6}, "nearest_atom_to_that_site_now_A": 2.7, "Ni_to_that_A": 3.14, "over_the_lowest_form_eV": {"r²SCAN": 0.31}}], "lowest_form_over_the_lowest_state_of_Ni_here_eV": {"r²SCAN": 2.83, "PBEsol": 2.77, "RPBE": 2.55}, "main_hops": [{"hop": 1, "between_forms": ["A", "A"], "atoms_that_move_A": [["Ni", 2.74]], "Ni_at_the_top": {"neighbours_A": {"Mo": [2.62, 2.62, 2.62, 2.62, 2.62, 2.62]}, "next_atom_beyond_those_A": 3.37, "Voronoi_volume_A3": 18.7, "Bader_charge_e": -0.35, "moment_muB": 0.17}, "top_over_its_two_ends_eV": {"r²SCAN": [0.74, 0.74]}, "top_over_the_lowest_form_eV": {"r²SCAN": 0.74}}, {"hop": 2, "between_forms": ["A", "B"], "atoms_that_move_A": [["Mo", 2.63]], "Mo_at_the_top": {"neighbours_A": {"Mo": [2.58, 2.59, 2.73, 2.73, 2.75], "Ni": [2.61]}, "next_atom_beyond_those_A": 3.11, "Voronoi_volume_A3": 19.0, "Bader_charge_e": 0.18, "moment_muB": 0.0}, "top_over_its_two_ends_eV": {"r²SCAN": [1.22, 0.91]}, "top_over_the_lowest_form_eV": {"r²SCAN": 1.22}}], "lowest_route_in_any_direction": {"hops_in_a_repeat": 5, "repeat_A": 2.74, "highest_hop": 2, "migration_barrier_eV": {"r²SCAN": 1.22, "PBEsol": 1.09, "RPBE": 1.08}}}, {"defect": "Ni as an interstitial, or on a site beside an interstitial Mo atom", "searched": {"PET-MAD": {"starts": 62, "forms": 6, "paths": 277}, "r²SCAN": {"forms": 1, "paths": 1, "further_tops_looked_at": 6}}, "forms": [{"form": "A", "Ni": {"neighbours_A": {"Mo": [2.18, 2.18, 2.18, 2.18]}, "next_atom_beyond_those_A": 2.81, "Voronoi_volume_A3": 12.2, "from_the_nearest_Mo_site_A": 1.75, "Bader_charge_e": -0.78, "moment_muB": 0.0}, "over_the_lowest_form_eV": {"r²SCAN": 0.0}}], "lowest_form_over_the_lowest_state_of_Ni_here_eV": {"r²SCAN": 4.49, "PBEsol": 4.59, "RPBE": 4.41}, "main_hops": [{"hop": 1, "between_forms": ["A", "A"], "atoms_that_move_A": [["Ni", 2.21]], "Ni_at_the_top": {"neighbours_A": {"Mo": [2.11, 2.17, 2.19, 2.45, 2.48]}, "next_atom_beyond_those_A": 3.02, "Voronoi_volume_A3": 12.6, "Bader_charge_e": -0.74, "moment_muB": 0.0}, "top_over_its_two_ends_eV": {"r²SCAN": [0.07, 0.07]}, "top_over_the_lowest_form_eV": {"r²SCAN": 0.07}}], "lowest_route_in_any_direction": {"hops_in_a_repeat": 2, "repeat_A": 3.15, "highest_hop": 1, "migration_barrier_eV": {"r²SCAN": 0.07, "PBEsol": 0.06, "RPBE": 0.05}}}], "at_the_boundary": [{"defect": "Ni on a site", "searched": {"PET-MAD": {"starts": 24, "forms": 8}, "r²SCAN": {"forms": 1}}, "forms": [{"form": "A", "Ni": {"height_A": 0.53, "neighbours_A": {"Mo": [2.43, 2.43, 2.59, 2.64, 2.8, 2.85, 2.92, 2.92, 2.98, 3.02]}, "next_atom_beyond_those_A": 3.05, "Voronoi_volume_A3": 15.2, "from_the_nearest_Mo_site_A": 0.27, "Bader_charge_e": -0.64, "moment_muB": 0.0}, "over_the_lowest_form_eV": {"r²SCAN": 0.0}}], "lowest_form_over_the_lowest_state_of_Ni_here_eV": {"r²SCAN": 0.0, "PBEsol": 0.0, "RPBE": 0.0}}, {"defect": "Ni in place of Mo, with one Mo vacancy", "searched": {"PET-MAD": {"starts": 284, "forms": 295, "paths": 1174}, "r²SCAN": {"forms": 25, "paths": 17, "further_tops_looked_at": 20}}, "forms": [{"form": "A", "Ni": {"height_A": 0.5, "neighbours_A": {"Mo": [2.38, 2.39, 2.54, 2.65, 2.76, 2.82, 2.87, 2.89, 2.91, 2.95, 3.1]}, "next_atom_beyond_those_A": 3.96, "Voronoi_volume_A3": 14.7, "from_the_nearest_Mo_site_A": 0.39, "Bader_charge_e": -0.73, "moment_muB": 0.0}, "emptiest_Mo_site_before_it_was_emptied": {"height_A": 0.52, "neighbours_A": {"Mo": [2.45, 2.52, 2.68, 2.74, 2.75, 2.79, 2.9, 2.99, 3.07, 3.15, 3.15, 3.2]}, "next_atom_beyond_those_A": 3.53, "Voronoi_volume_A3": 15.9}, "nearest_atom_to_that_site_now_A": 2.03, "Ni_to_that_A": 3.42, "over_the_lowest_form_eV": {"r²SCAN": 0.0}}, {"form": "B", "Ni": {"height_A": 0.61, "neighbours_A": {"Mo": [2.38, 2.39, 2.56, 2.65, 2.74, 2.82, 2.84, 2.92, 2.98, 3.0, 3.02]}, "next_atom_beyond_those_A": 3.89, "Voronoi_volume_A3": 14.7, "from_the_nearest_Mo_site_A": 0.28, "Bader_charge_e": -0.73, "moment_muB": 0.0}, "emptiest_Mo_site_before_it_was_emptied": {"height_A": 0.52, "neighbours_A": {"Mo": [2.45, 2.52, 2.68, 2.74, 2.75, 2.79, 2.9, 2.99, 3.07, 3.15, 3.15, 3.2]}, "next_atom_beyond_those_A": 3.53, "Voronoi_volume_A3": 15.9}, "nearest_atom_to_that_site_now_A": 1.96, "Ni_to_that_A": 3.18, "over_the_lowest_form_eV": {"r²SCAN": 0.03}}, {"form": "C", "Ni": {"height_A": 0.53, "neighbours_A": {"Mo": [2.43, 2.44, 2.54, 2.66, 2.74, 2.82, 2.89, 2.91, 2.96, 2.98, 3.04]}, "next_atom_beyond_those_A": 3.35, "Voronoi_volume_A3": 15.0, "from_the_nearest_Mo_site_A": 0.28, "Bader_charge_e": -0.63, "moment_muB": 0.0}, "emptiest_Mo_site_before_it_was_emptied": {"height_A": 0.52, "neighbours_A": {"Mo": [2.45, 2.52, 2.68, 2.74, 2.75, 2.79, 2.9, 2.99, 3.07, 3.15, 3.15, 3.2]}, "next_atom_beyond_those_A": 3.53, "Voronoi_volume_A3": 15.9}, "nearest_atom_to_that_site_now_A": 2.02, "Ni_to_that_A": 5.01, "over_the_lowest_form_eV": {"r²SCAN": 0.47}}, {"form": "D", "Ni": {"height_A": 0.49, "neighbours_A": {"Mo": [2.39, 2.4, 2.54, 2.66, 2.73, 2.76, 2.87, 2.89, 2.89, 2.93, 3.01]}, "next_atom_beyond_those_A": 3.94, "Voronoi_volume_A3": 14.5, "from_the_nearest_Mo_site_A": 0.42, "Bader_charge_e": -0.71, "moment_muB": 0.0}, "emptiest_Mo_site_before_it_was_emptied": {"height_A": 2.58, "neighbours_A": {"Mo": [2.52, 2.64, 2.65, 2.73, 2.73, 2.75, 2.75, 2.85, 3.11, 3.12, 3.15, 3.15, 3.29]}, "next_atom_beyond_those_A": 3.8, "Voronoi_volume_A3": 15.5}, "nearest_atom_to_that_site_now_A": 1.7, "Ni_to_that_A": 3.03, "host_atoms_well_off_their_sites": 1, "over_the_lowest_form_eV": {"r²SCAN": 0.47}}, {"form": "E", "Ni": {"height_A": 2.95, "neighbours_A": {"Mo": [2.38, 2.42, 2.44, 2.68, 2.72, 2.78, 2.78, 2.81, 2.86, 2.95]}, "next_atom_beyond_those_A": 3.23, "Voronoi_volume_A3": 14.2, "from_the_nearest_Mo_site_A": 0.41, "Bader_charge_e": -0.73, "moment_muB": 0.0}, "emptiest_Mo_site_before_it_was_emptied": {"height_A": 0.52, "neighbours_A": {"Mo": [2.45, 2.52, 2.68, 2.74, 2.75, 2.79, 2.9, 2.99, 3.07, 3.15, 3.15, 3.2]}, "next_atom_beyond_those_A": 3.53, "Voronoi_volume_A3": 15.9}, "nearest_atom_to_that_site_now_A": 2.06, "Ni_to_that_A": 3.15, "over_the_lowest_form_eV": {"r²SCAN": 0.71}}, {"form": "F", "Ni": {"height_A": 0.01, "neighbours_A": {"Mo": [2.46, 2.47, 2.52, 2.64, 2.64, 2.81, 2.85, 2.9]}, "next_atom_beyond_those_A": 3.11, "Voronoi_volume_A3": 16.0, "from_the_nearest_Mo_site_A": 0.94, "Bader_charge_e": -0.61, "moment_muB": 0.0}, "emptiest_Mo_site_before_it_was_emptied": {"height_A": 0.52, "neighbours_A": {"Mo": [2.45, 2.52, 2.68, 2.74, 2.75, 2.79, 2.9, 2.99, 3.07, 3.15, 3.15, 3.2]}, "next_atom_beyond_those_A": 3.53, "Voronoi_volume_A3": 15.9}, "nearest_atom_to_that_site_now_A": 2.12, "Ni_to_that_A": 2.51, "host_atoms_well_off_their_sites": 1, "over_the_lowest_form_eV": {"r²SCAN": 1.53}}], "lowest_form_over_the_lowest_state_of_Ni_here_eV": {"r²SCAN": 0.96, "PBEsol": 1.03, "RPBE": 0.92}, "main_hops": [{"hop": 1, "between_forms": ["one that isn't listed", "one that isn't listed"], "atoms_that_move_A": [["Mo", 2.44], ["Mo", 2.43]], "Mo_at_the_top": {"height_A": 1.25, "neighbours_A": {"Mo": [2.56, 2.6, 2.61, 2.66, 2.7, 2.78, 2.97, 3.06]}, "next_atom_beyond_those_A": 3.23, "Voronoi_volume_A3": 17.2, "Bader_charge_e": 0.01, "moment_muB": 0.0}, "top_over_the_lowest_form_eV": {"r²SCAN": 1.81}}, {"hop": 2, "between_forms": ["E", "one that isn't listed"], "atoms_that_move_A": [["Mo", 2.54]], "Mo_at_the_top": {"height_A": 0.9, "neighbours_A": {"Ni": [2.4], "Mo": [2.44, 2.55, 2.66, 2.66, 2.77]}, "next_atom_beyond_those_A": 3.2, "Voronoi_volume_A3": 17.4, "Bader_charge_e": 0.07, "moment_muB": 0.0}, "top_over_the_lowest_form_eV": {"r²SCAN": 1.82}}, {"hop": 3, "between_forms": ["one that isn't listed", "one that isn't listed"], "atoms_that_move_A": [["Ni", 2.13]], "Ni_at_the_top": {"height_A": 1.65, "neighbours_A": {"Mo": [2.61, 2.64, 2.67, 2.76, 2.77, 2.79]}, "next_atom_beyond_those_A": 3.11, "Voronoi_volume_A3": 18.5, "Bader_charge_e": -0.36, "moment_muB": -0.0}, "top_over_the_lowest_form_eV": {"r²SCAN": 1.85}}, {"hop": 4, "between_forms": ["E", "D"], "atoms_that_move_A": [["Ni", 3.42]], "Ni_at_the_top": {"height_A": 1.56, "neighbours_A": {"Mo": [2.36, 2.47, 2.52, 2.55, 2.74, 2.8]}, "next_atom_beyond_those_A": 3.17, "Voronoi_volume_A3": 17.4, "Bader_charge_e": -0.51, "moment_muB": -0.0}, "top_over_its_two_ends_eV": {"r²SCAN": [1.19, 1.43]}, "top_over_the_lowest_form_eV": {"r²SCAN": 1.9}}, {"hop": 5, "between_forms": ["one that isn't listed", "one that isn't listed"], "atoms_that_move_A": [["Mo", 2.42], ["Mo", 2.25], ["Mo", 0.98]], "Mo_at_the_top": {"height_A": 0.55, "neighbours_A": {"Mo": [2.56, 2.65, 2.74, 2.79, 2.79, 3.0, 3.01, 3.17], "Ni": [3.06]}, "next_atom_beyond_those_A": 3.29, "Voronoi_volume_A3": 18.7, "Bader_charge_e": 0.07, "moment_muB": -0.0}, "top_over_the_lowest_form_eV": {"r²SCAN": 1.95}}, {"hop": 6, "between_forms": ["F", "C"], "atoms_that_move_A": [["Ni", 2.59], ["Mo", 1.65]], "Ni_at_the_top": {"height_A": 0.24, "neighbours_A": {"Mo": [2.39, 2.48, 2.49, 2.58, 2.6, 2.69, 2.86]}, "next_atom_beyond_those_A": 3.31, "Voronoi_volume_A3": 16.4, "Bader_charge_e": -0.58, "moment_muB": 0.0}, "top_over_its_two_ends_eV": {"r²SCAN": [0.53, 1.59]}, "top_over_the_lowest_form_eV": {"r²SCAN": 2.06}}], "lowest_route_along_[001]": {"hops_in_a_repeat": 10, "repeat_A": {"[001]": 3.15, "[3-50]": 0.0}, "highest_hop": 4, "migration_barrier_eV": {"r²SCAN": 1.9, "PBEsol": 1.76, "RPBE": 1.62}}, "lowest_route_along_[3-50]": {"hops_in_a_repeat": 24, "repeat_A": {"[001]": 1.58, "[3-50]": 9.19}, "highest_hop": 6, "migration_barrier_eV": {"r²SCAN": 2.06, "PBEsol": 1.94, "RPBE": 1.78}}}, {"defect": "Ni as an interstitial, or on a site beside an interstitial Mo atom", "searched": {"PET-MAD": {"starts": 205, "forms": 56, "paths": 959}, "r²SCAN": {"forms": 11, "paths": 9, "further_tops_looked_at": 2}}, "forms": [{"form": "A", "Ni": {"height_A": 0.52, "neighbours_A": {"Mo": [2.26, 2.27]}, "next_atom_beyond_those_A": 2.55, "Voronoi_volume_A3": 12.8, "from_the_nearest_Mo_site_A": 1.54, "Bader_charge_e": -0.86, "moment_muB": 0.0}, "over_the_lowest_form_eV": {"r²SCAN": 0.0}}, {"form": "B", "Ni": {"height_A": 2.49, "neighbours_A": {"Mo": [2.25, 2.36, 2.41, 2.62, 2.65, 2.69, 2.7, 2.74, 2.93]}, "next_atom_beyond_those_A": 3.3, "Voronoi_volume_A3": 13.7, "from_the_nearest_Mo_site_A": 0.92, "Bader_charge_e": -0.72, "moment_muB": 0.0}, "Mo_atom_farthest_off_a_site": {"height_A": 0.82, "neighbours_A": {"Ni": [2.25], "Mo": [2.45, 2.61, 2.62, 2.69, 2.76, 2.79, 2.84, 2.9]}, "next_atom_beyond_those_A": 3.09, "Voronoi_volume_A3": 14.3, "from_the_nearest_Mo_site_A": 1.48}, "Ni_to_that_A": 2.25, "host_atoms_well_off_their_sites": 1, "over_the_lowest_form_eV": {"r²SCAN": 0.84}}, {"form": "C", "Ni": {"height_A": 0.73, "neighbours_A": {"Mo": [2.4, 2.47, 2.51, 2.62, 2.73, 2.78, 2.89, 2.93]}, "next_atom_beyond_those_A": 3.09, "Voronoi_volume_A3": 15.5, "from_the_nearest_Mo_site_A": 0.29, "Bader_charge_e": -0.6, "moment_muB": 0.0}, "Mo_atom_farthest_off_a_site": {"height_A": 0.23, "neighbours_A": {"Mo": [2.33, 2.39, 2.57, 2.71, 2.75, 2.87, 2.9], "Ni": [2.51]}, "next_atom_beyond_those_A": 2.96, "Voronoi_volume_A3": 14.3, "from_the_nearest_Mo_site_A": 1.32}, "Ni_to_that_A": 2.51, "host_atoms_well_off_their_sites": 2, "over_the_lowest_form_eV": {"r²SCAN": 1.23}}, {"form": "D", "Ni": {"height_A": 1.83, "neighbours_A": {"Mo": [2.39, 2.46, 2.47, 2.63, 2.69, 2.7, 2.79, 2.96, 2.98]}, "next_atom_beyond_those_A": 3.05, "Voronoi_volume_A3": 14.6, "from_the_nearest_Mo_site_A": 0.37, "Bader_charge_e": -0.67, "moment_muB": 0.0}, "Mo_atom_farthest_off_a_site": {"height_A": 0.76, "neighbours_A": {"Mo": [2.35, 2.39, 2.58, 2.7, 2.7, 2.71, 2.78, 2.8, 2.91, 3.0]}, "next_atom_beyond_those_A": 3.48, "Voronoi_volume_A3": 14.3, "from_the_nearest_Mo_site_A": 1.63}, "Ni_to_that_A": 4.51, "host_atoms_well_off_their_sites": 1, "over_the_lowest_form_eV": {"r²SCAN": 1.55}}, {"form": "E", "Ni": {"height_A": 1.7, "neighbours_A": {"Mo": [2.55, 2.58, 2.64, 2.64, 2.66, 2.69, 2.84, 2.91, 2.94, 2.95, 3.17, 3.19]}, "next_atom_beyond_those_A": 3.44, "Voronoi_volume_A3": 15.2, "from_the_nearest_Mo_site_A": 0.12, "Bader_charge_e": -0.53, "moment_muB": -0.0}, "Mo_atom_farthest_off_a_site": {"height_A": 0.18, "neighbours_A": {"Mo": [2.32, 2.42, 2.6, 2.61, 2.7, 2.75, 2.81], "Ni": [2.66]}, "next_atom_beyond_those_A": 2.98, "Voronoi_volume_A3": 14.3, "from_the_nearest_Mo_site_A": 1.35}, "Ni_to_that_A": 2.66, "host_atoms_well_off_their_sites": 2, "over_the_lowest_form_eV": {"r²SCAN": 1.76}}, {"form": "F", "Ni": {"height_A": 1.64, "neighbours_A": {"Mo": [2.4, 2.42, 2.52, 2.53, 2.72, 2.72, 2.73, 2.8, 2.99]}, "next_atom_beyond_those_A": 3.41, "Voronoi_volume_A3": 14.7, "from_the_nearest_Mo_site_A": 1.05, "Bader_charge_e": -0.7, "moment_muB": 0.0}, "Mo_atom_farthest_off_a_site": {"height_A": 1.44, "neighbours_A": {"Ni": [2.42], "Mo": [2.45, 2.46, 2.56, 2.57, 2.64, 2.79]}, "next_atom_beyond_those_A": 3.07, "Voronoi_volume_A3": 14.8, "from_the_nearest_Mo_site_A": 1.38}, "Ni_to_that_A": 2.42, "host_atoms_well_off_their_sites": 3, "over_the_lowest_form_eV": {"r²SCAN": 1.92}}], "lowest_form_over_the_lowest_state_of_Ni_here_eV": {"r²SCAN": 0.3, "PBEsol": 0.33, "RPBE": 0.34}, "main_hops": [{"hop": 1, "between_forms": ["one that isn't listed", "C"], "atoms_that_move_A": [["Mo", 1.93], ["Mo", 0.99]], "Mo_at_the_top": {"height_A": 0.07, "neighbours_A": {"Mo": [2.38, 2.44, 2.47], "Ni": [2.51]}, "next_atom_beyond_those_A": 2.79, "Voronoi_volume_A3": 16.0, "Bader_charge_e": 0.04, "moment_muB": 0.0}, "top_over_the_lowest_form_eV": {"r²SCAN": 1.65}}, {"hop": 2, "between_forms": ["A", "C"], "atoms_that_move_A": [["Ni", 2.67], ["Mo", 2.37], ["Mo", 1.23]], "Ni_at_the_top": {"height_A": 0.4, "neighbours_A": {"Mo": [2.33, 2.39, 2.4, 2.44, 2.61, 2.66, 2.7, 2.86, 3.02]}, "next_atom_beyond_those_A": 3.56, "Voronoi_volume_A3": 13.8, "Bader_charge_e": -0.73, "moment_muB": -0.0}, "top_over_its_two_ends_eV": {"r²SCAN": [1.75, 0.52]}, "top_over_the_lowest_form_eV": {"r²SCAN": 1.75}}, {"hop": 3, "between_forms": ["F", "B"], "atoms_that_move_A": [["Ni", 1.96], ["Mo", 1.6], ["Mo", 0.81]], "Ni_at_the_top": {"height_A": 1.92, "neighbours_A": {"Mo": [2.3, 2.41, 2.51, 2.53, 2.67, 2.73]}, "next_atom_beyond_those_A": 3.07, "Voronoi_volume_A3": 15.1, "Bader_charge_e": -0.65, "moment_muB": 0.0}, "top_over_its_two_ends_eV": {"r²SCAN": [0.13, 1.22]}, "top_over_the_lowest_form_eV": {"r²SCAN": 2.05}}, {"hop": 4, "between_forms": ["D", "E"], "atoms_that_move_A": [["Mo", 2.52], ["Mo", 2.42], ["Mo", 1.67], ["Mo", 1.1]], "Mo_at_the_top": {"height_A": 1.4, "neighbours_A": {"Mo": [2.36, 2.41, 2.57, 2.65, 2.71, 2.71, 2.79, 2.92], "Ni": [2.77]}, "next_atom_beyond_those_A": 3.38, "Voronoi_volume_A3": 14.7, "Bader_charge_e": -0.15, "moment_muB": 0.0}, "top_over_its_two_ends_eV": {"r²SCAN": [0.85, 0.64]}, "top_over_the_lowest_form_eV": {"r²SCAN": 2.39}}], "lowest_route_along_[001]": {"hops_in_a_repeat": 3, "repeat_A": {"[001]": 3.15, "[3-50]": 0.0}, "highest_hop": 2, "migration_barrier_eV": {"r²SCAN": 1.75, "PBEsol": 1.66, "RPBE": 1.55}}, "lowest_route_along_[3-50]": {"hops_in_a_repeat": 16, "repeat_A": {"[001]": 1.58, "[3-50]": 9.19}, "highest_hop": 4, "migration_barrier_eV": {"r²SCAN": 2.39, "PBEsol": 2.25, "RPBE": 2.05}}}], "result": {"in the perfect crystal": {"carried_in_r²SCAN_by": "Ni in place of Mo, with one Mo vacancy", "activation_energy_eV": {"r²SCAN": 4.04, "PBEsol": 3.86, "RPBE": 3.63}}, "along [001]": {"carried_in_r²SCAN_by": "Ni as an interstitial, or on a site beside an interstitial Mo atom", "activation_energy_eV": {"r²SCAN": 2.05, "PBEsol": 1.99, "RPBE": 1.89}}, "along [3-50]": {"carried_in_r²SCAN_by": "Ni as an interstitial, or on a site beside an interstitial Mo atom", "activation_energy_eV": {"r²SCAN": 2.7, "PBEsol": 2.58, "RPBE": 2.39}}, "segregation_energy_eV_negative_if_bound": {"r²SCAN": -1.28, "PBEsol": -1.17, "RPBE": -1.11}, "easiest_top_over_the_lowest_state_in_the_perfect_crystal_eV": {"r²SCAN": 0.77, "PBEsol": 0.82, "RPBE": 0.79}, "easiest_direction_less_the_perfect_crystal_eV": {"r²SCAN": -1.99, "PBEsol": -1.88, "RPBE": -1.73}, "agreement": "The methods agree on the sign. In r²SCAN, PBEsol and RPBE the activation energy is lower along the boundary. They span 0.26 eV, or 13% of the largest.", "with_the_segregation_energy_counted": {"about": "That difference plus the segregation energy is the change in the activation energy of the flux of Ni, while it's dilute and in equilibrium with the perfect crystal. A strongly bound one soon fills its sites, and then gains less.", "easiest_direction_less_the_perfect_crystal_eV": {"r²SCAN": -3.27, "PBEsol": -3.04, "RPBE": -2.84}, "agreement": "The methods agree on the sign. In r²SCAN, PBEsol and RPBE that flux has a lower activation energy along the boundary. They span 0.43 eV, or 13% of the largest."}, "log10_rates": {"about": "The common logarithm of (kT/h) exp(−E/kT), per second, with that activation energy as E. The prefactor is assumed, and entropies and correlation are left out, so it may be off by a few powers of ten.", "at_100_C": {"easiest direction": {"r²SCAN": -14.8, "PBEsol": -14.0, "RPBE": -12.6, "spread": 2.2}, "perfect crystal": {"r²SCAN": -41.7, "PBEsol": -39.2, "RPBE": -36.1, "spread": 5.6}}, "at_400_C": {"easiest direction": {"r²SCAN": -2.2, "PBEsol": -1.8, "RPBE": -1.0, "spread": 1.2}, "perfect crystal": {"r²SCAN": -17.1, "PBEsol": -15.8, "RPBE": -14.0, "spread": 3.1}}}}, "structures": {"of": "Ni as an interstitial, or on a site beside an interstitial Mo atom, at the boundary, relaxed in r²SCAN", "cell_A": [[9.4523, 0.0, 0.0], [4.7262, 9.186, 0.0], [0.0, 0.0, 26.3686]], "boundary_at_z_A": 13.18, "symbols": "Mo Mo Mo Mo Mo Mo Mo Mo Mo Mo Mo Mo Mo Mo Mo Mo Mo Mo Mo Mo Mo Mo Mo Mo Mo Mo Mo Mo Mo Mo Mo Mo Mo Mo Mo Mo Mo Mo Mo Mo Mo Mo Mo Mo Mo Mo Mo Mo Mo Mo Mo Mo Mo Mo Mo Mo Mo Mo Mo Mo Mo Mo Mo Mo Mo Mo Mo Mo Mo Mo Mo Mo Mo Mo Mo Mo Mo Mo Mo Mo Mo Mo Mo Mo Mo Mo Mo Mo Mo Mo Mo Mo Mo Mo Mo Mo Mo Mo Mo Mo Mo Mo Mo Mo Mo Mo Mo Mo Mo Mo Mo Mo Mo Mo Mo Mo Mo Mo Mo Mo Mo Mo Mo Mo Mo Mo Mo Mo Mo Mo Mo Mo Mo Mo Mo Mo Mo Mo Mo Mo Mo Mo Mo Mo Ni", "lowest_form_A": [[0.13, 4.9, 0.52], [1.66, 7.1, 0.65], [2.12, 0.15, 1.61], [0.5, 2.29, 1.95], [-0.29, 6.89, 24.42], [1.33, 4.75, 24.76], [2.45, 2.51, 25.72], [0.92, 0.31, 25.84], [3.28, 4.9, 0.52], [4.81, 7.1, 0.65], [5.27, 0.15, 1.61], [3.65, 2.29, 1.95], [2.86, 6.89, 24.42], [4.48, 4.75, 24.76], [5.6, 2.51, 25.72], [4.07, 0.31, 25.84], [6.44, 4.9, 0.52], [7.96, 7.1, 0.65], [8.42, 0.15, 1.61], [6.8, 2.29, 1.95], [6.01, 6.89, 24.42], [7.63, 4.75, 24.76], [8.75, 2.51, 25.72], [7.22, 0.31, 25.84], [1.91, 4.43, 2.57], [0.35, 6.62, 3.02], [-1.14, 8.74, 3.63], [2.01, 1.75, 4.16], [0.42, 3.9, 4.68], [1.99, 6.05, 5.22], [0.43, 8.2, 5.75], [0.44, 1.18, 6.29], [2.0, 3.34, 6.85], [0.43, 5.5, 7.37], [-1.13, 7.64, 7.91], [2.03, 0.62, 8.46], [0.43, 2.76, 8.99], [1.99, 4.96, 9.52], [0.5, 7.07, 10.11], [0.54, 0.05, 10.57], [0.27, 4.38, 11.58], [-0.83, 6.65, 12.57], [0.79, 8.76, 12.64], [1.34, 4.36, 13.78], [-0.3, 2.13, 13.95], [-0.57, 9.12, 14.76], [1.04, 6.95, 15.17], [-0.41, 4.82, 15.79], [1.11, 2.62, 16.38], [2.68, 0.44, 16.89], [-0.46, 7.48, 17.38], [1.14, 5.33, 17.93], [-0.44, 3.15, 18.46], [1.13, 0.98, 19.02], [1.14, 8.01, 19.52], [-0.43, 5.85, 20.07], [1.15, 3.68, 20.61], [2.72, 1.52, 21.16], [-0.42, 8.54, 21.69], [1.19, 6.39, 22.21], [-0.38, 4.19, 22.73], [1.1, 2.06, 23.35], [1.1, 9.05, 23.8], [5.06, 4.43, 2.57], [3.5, 6.63, 3.03], [2.01, 8.74, 3.63], [5.16, 1.76, 4.16], [3.56, 3.9, 4.68], [5.14, 6.05, 5.21], [3.58, 8.2, 5.77], [3.58, 1.18, 6.29], [5.16, 3.35, 6.84], [3.58, 5.5, 7.37], [2.03, 7.64, 7.92], [5.18, 0.6, 8.41], [3.57, 2.77, 8.96], [5.14, 4.99, 9.49], [3.66, 7.07, 10.13], [3.7, 0.06, 10.54], [5.27, 2.26, 10.95], [3.42, 4.34, 11.54], [2.34, 6.59, 12.48], [3.9, 8.86, 12.66], [4.48, 4.22, 13.74], [2.58, 2.15, 14.38], [2.59, 9.08, 14.76], [4.19, 6.93, 15.16], [2.75, 4.84, 15.83], [4.31, 2.61, 16.33], [5.83, 0.47, 16.84], [2.69, 7.48, 17.38], [4.29, 5.32, 17.92], [2.72, 3.15, 18.48], [4.29, 0.98, 19.01], [4.29, 8.01, 19.53], [2.73, 5.85, 20.08], [4.31, 3.68, 20.61], [5.87, 1.52, 21.16], [2.73, 8.54, 21.69], [4.34, 6.39, 22.21], [2.77, 4.18, 22.73], [4.25, 2.06, 23.35], [4.25, 9.05, 23.8], [8.21, 4.43, 2.57], [6.65, 6.63, 3.03], [5.16, 8.74, 3.63], [8.32, 1.75, 4.16], [6.72, 3.9, 4.68], [8.29, 6.05, 5.21], [6.73, 8.2, 5.77], [6.74, 1.17, 6.28], [8.31, 3.34, 6.85], [6.74, 5.51, 7.37], [5.18, 7.65, 7.92], [8.34, 0.62, 8.46], [6.76, 2.78, 8.93], [8.3, 4.97, 9.52], [6.81, 7.09, 10.12], [6.85, 0.06, 10.55], [8.22, 2.23, 11.28], [6.59, 4.42, 11.53], [5.49, 6.55, 12.79], [7.02, 8.79, 12.65], [7.65, 4.3, 13.72], [6.09, 2.12, 14.03], [5.72, 9.1, 14.78], [7.35, 6.95, 15.16], [5.9, 4.81, 15.77], [7.46, 2.61, 16.29], [8.98, 0.46, 16.85], [5.84, 7.47, 17.38], [7.44, 5.32, 17.91], [5.87, 3.15, 18.46], [7.44, 0.99, 19.01], [7.44, 8.0, 19.54], [5.88, 5.85, 20.07], [7.45, 3.68, 20.6], [9.02, 1.52, 21.16], [5.88, 8.54, 21.69], [7.49, 6.39, 22.21], [5.92, 4.18, 22.73], [7.4, 2.06, 23.34], [7.4, 9.05, 23.8], [1.87, 2.22, 11.23], [3.95, 1.58, 12.67]], "top_of_the_easiest_route_A": [[0.13, 4.9, 0.52], [1.66, 7.1, 0.65], [2.12, 0.15, 1.61], [0.5, 2.29, 1.95], [-0.29, 6.89, 24.42], [1.33, 4.75, 24.76], [2.45, 2.51, 25.72], [0.92, 0.31, 25.84], [3.28, 4.9, 0.52], [4.81, 7.1, 0.65], [5.27, 0.15, 1.61], [3.65, 2.29, 1.95], [2.86, 6.89, 24.42], [4.48, 4.75, 24.76], [5.6, 2.51, 25.72], [4.07, 0.31, 25.84], [6.44, 4.9, 0.52], [7.96, 7.1, 0.65], [8.42, 0.15, 1.61], [6.8, 2.29, 1.95], [6.01, 6.89, 24.42], [7.63, 4.75, 24.76], [8.75, 2.51, 25.72], [7.22, 0.31, 25.84], [1.88, 4.41, 2.57], [0.31, 6.6, 3.03], [-1.18, 8.71, 3.63], [1.96, 1.72, 4.17], [0.36, 3.86, 4.69], [1.92, 6.0, 5.2], [0.35, 8.15, 5.77], [0.35, 1.13, 6.3], [1.9, 3.27, 6.86], [0.32, 5.43, 7.38], [-1.24, 7.56, 7.88], [1.92, 0.56, 8.47], [0.29, 2.69, 9.05], [1.83, 4.85, 9.53], [0.37, 7.02, 10.12], [0.41, -0.04, 10.48], [0.12, 4.33, 11.6], [-0.43, 6.73, 12.85], [1.0, 9.04, 12.72], [1.38, 4.36, 13.75], [-0.22, 2.23, 14.04], [-0.34, 9.22, 14.87], [1.24, 7.04, 15.22], [-0.28, 4.9, 15.8], [1.29, 2.71, 16.32], [2.83, 0.55, 16.87], [-0.32, 7.54, 17.42], [1.26, 5.39, 17.93], [-0.32, 3.22, 18.45], [1.24, 1.05, 19.0], [1.24, 8.07, 19.53], [-0.34, 5.9, 20.09], [1.23, 3.72, 20.61], [2.79, 1.56, 21.16], [-0.36, 8.58, 21.69], [1.24, 6.42, 22.21], [-0.34, 4.21, 22.73], [1.14, 2.08, 23.34], [1.12, 9.06, 23.8], [5.04, 4.41, 2.57], [3.47, 6.6, 3.02], [1.97, 8.71, 3.63], [5.11, 1.72, 4.17], [3.51, 3.85, 4.68], [5.07, 6.01, 5.2], [3.5, 8.16, 5.76], [3.49, 1.13, 6.3], [5.05, 3.27, 6.84], [3.47, 5.41, 7.35], [1.89, 7.58, 7.88], [5.06, 0.57, 8.46], [3.43, 2.67, 9.04], [4.98, 4.84, 9.49], [3.44, 7.02, 9.94], [3.53, -0.13, 10.53], [4.83, 2.16, 11.34], [3.2, 4.23, 11.62], [2.12, 6.64, 12.48], [4.05, 8.98, 12.66], [4.58, 4.35, 13.77], [2.94, 2.28, 14.16], [2.78, 9.22, 14.77], [4.41, 7.06, 15.06], [2.88, 4.92, 15.8], [4.45, 2.71, 16.33], [6.0, 0.55, 16.88], [2.84, 7.56, 17.38], [4.41, 5.4, 17.91], [2.83, 3.22, 18.46], [4.39, 1.05, 19.02], [4.39, 8.07, 19.52], [2.81, 5.9, 20.08], [4.38, 3.73, 20.6], [5.94, 1.56, 21.16], [2.79, 8.58, 21.69], [4.39, 6.42, 22.21], [2.81, 4.21, 22.73], [4.29, 2.08, 23.35], [4.27, 9.07, 23.79], [8.19, 4.41, 2.56], [6.62, 6.61, 3.02], [5.13, 8.71, 3.62], [8.27, 1.72, 4.17], [6.66, 3.85, 4.68], [8.22, 6.0, 5.2], [6.66, 8.15, 5.77], [6.64, 1.14, 6.3], [8.2, 3.28, 6.86], [6.62, 5.42, 7.36], [5.06, 7.57, 7.87], [8.22, 0.58, 8.43], [6.58, 2.7, 9.04], [8.14, 4.87, 9.52], [6.65, 6.98, 10.01], [6.73, 0.01, 10.49], [7.96, 2.19, 11.33], [6.39, 4.38, 11.62], [4.65, 6.42, 12.06], [6.65, 7.46, 12.79], [7.72, 4.42, 13.72], [6.13, 2.26, 14.09], [5.97, 9.28, 14.68], [7.56, 7.04, 15.32], [6.04, 4.9, 15.81], [7.6, 2.7, 16.31], [9.14, 0.55, 16.83], [5.97, 7.57, 17.37], [7.56, 5.38, 17.94], [5.98, 3.22, 18.47], [7.55, 1.05, 19.01], [7.53, 8.07, 19.54], [5.96, 5.91, 20.08], [7.53, 3.72, 20.61], [9.09, 1.56, 21.16], [5.94, 8.58, 21.69], [7.54, 6.42, 22.21], [5.96, 4.21, 22.73], [7.44, 2.08, 23.35], [7.42, 9.06, 23.8], [1.67, 2.08, 11.43], [3.16, 0.34, 12.78]]}, "notes_on_the_results": {"doubts": ["For Ni as an interstitial, or on a site beside an interstitial Mo atom, at the boundary: its highest hop along [3-50] moves 4 atoms at once, by 7.7 Å in all, in a cell only 9.5 Å wide, so its barrier may depend on that width."]}, "run_times": ["search for forms and paths on the learned potential PET-MAD, 28 runs (127 to 145 atoms): 1 to 3,895 s each on 8 vCPUs (AMD EPYC, AMD EPYC 9755, Intel Xeon).", "search for forms and paths on the learned potential PET-MAD, 3 runs (129 to 145 atoms): 2 to 6,412 s each on 16 vCPUs (AMD EPYC 9755, Intel Xeon 6975P-C).", "force constants on the learned potential PET-MAD, from which DFT's optimiser starts, 28 runs (143 to 145 atoms): 47 to 206 s each on 8 vCPUs (AMD EPYC 9755).", "r²SCAN relaxations of forms, paths and saddles in the DFT code, 34 runs (143 to 145 atoms): 24 to 296 s each on one H100.", "r²SCAN single point, with a search for lower electronic states, in the DFT code, 31 runs (127 to 145 atoms): 25 to 56 s each on one H100.", "PBEsol stresses of the perfect crystal, for its lattice, in the DFT code (1 atoms): 5 s on 16 vCPUs (AMD EPYC).", "PBEsol single point, with a search for lower electronic states, in the DFT code, 15 runs (127 to 145 atoms): 23 to 40 s each on one H100.", "RPBE stresses of the perfect crystal, for its lattice, in the DFT code (1 atoms): 4 s on 16 vCPUs (AMD EPYC).", "RPBE single point, with a search for lower electronic states, in the DFT code, 15 runs (127 to 145 atoms): 18 to 27 s each on one H100.", "r²SCAN relaxations of forms, paths and saddles in the DFT code, 12 runs (127 to 129 atoms): 460 to 16,765 s each on 16 vCPUs (AMD EPYC, AMD EPYC 9755, Intel Xeon, Intel Xeon 6975P-C, Intel Xeon Platinum 8488C).", "r²SCAN relaxations of forms, paths and saddles in the DFT code, in which at least one calculation stopped for want of memory: 6,796 s on 16 vCPUs (Intel Xeon 6975P-C).", "r²SCAN relaxations of forms, paths and saddles in the DFT code (129 atoms): 4,226 s on 32 vCPUs (AMD EPYC 9755).", "r²SCAN single point, with a search for lower electronic states, in the DFT code (128 atoms): 445 s on 16 vCPUs (Intel Xeon).", "PBEsol single point, with a search for lower electronic states, in the DFT code (128 atoms): 26 s on one H200.", "RPBE single point, with a search for lower electronic states, in the DFT code (128 atoms): 15 s on one H200."]}